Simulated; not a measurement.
{"material": "Two layers of ZrSe₂, antiparallel", "series": ["Two layers of ZrSe₂, antiparallel: the biaxial strain changes", "Two layers of ZrSe₂, antiparallel: the vertical pressure changes", "One layer on ZrSe₂, antiparallel, on a common lattice: the upper layer changes", "ZrSe₂ on one layer, antiparallel, on a common lattice: the lower layer changes", "Bilayers of one compound, octahedral (T), in which one layer is the mirror image of the other: the compound changes"], "method": "Plane-wave PAW DFT in VASP, with static nuclei and a dipole correction, for a free-standing stack. It's relaxed in r²SCAN+rVV10 at 380 eV and 12×12 k-points, and again in each of rev-vdW-DF2, optB86b-vdW and LDA, on that method's own lattice. The lattice is the lone layer's. HSE06-D3(BJ) gives single points on the r²SCAN+rVV10 structures, at 350 eV and 9×9 k-points. Levels are generalised Kohn–Sham ones, on the mesh and the lines of symmetry, or for HSE06 on its mesh and at the main method's edges and valleys. Spin–orbit coupling is left out unless it's named, and starts with spin were tried in r²SCAN+rVV10. Each layer's type of structure is assumed, and it may never have been made in that form. The whole upper layer is shifted along the cell's long diagonal, and at each shift only its mean place in the plane is held. Each stacking keeps its symmetry, which in the hollows is threefold. Barriers and stresses are read from a Fourier series through those energies and slopes. Real bilayers switch by moving their walls, so the barrier gives no coercive field. The FFT grids are set by hand, so that compared runs share them, and VASP warns wherever one is under its accurate size.", "definitions": "In the eclipsed stacking the facing anions lie over each other, and the hollow ones are a third and two thirds of the cell's long diagonal from it. A stacking's letters are its planes' sites from the bottom, with capitals for the anions and a space between layers. Two layers are parallel if the sites run the same way from the first plane of each to its second. The binding energy is against the layers alone on the same lattice, per area of one interface, and a spacing is between the facing planes of atoms. The potential's step is the electrostatic potential in the vacuum above less that below, and so is positive where the dipole points up. An electron's vacuum level is that much higher below than above. The polarisation is the dipole per area, which is ε₀ times the step. The moved electrons are those that cross the middle of a gap as the layers are put together.", "known_errors": ["Against measurements, r²SCAN+rVV10's mean absolute error, as a share of their mean, is 16% for the steps of BN's and four dichalcogenides' parallel stacks of 2 to 6 layers (chiefly Wang et al., arXiv:2108.07659, and Cao et al., arXiv:2407.20303; 14 values, mostly too low; 18% in changes between like cases, with 13 of 16 the right way; mark met); 2.8% for a BN bilayer's steps up to 1.7 GPa (arXiv:2609.30491; 5 values, mostly too high; 13% in changes between like cases, with 10 of 10 the right way; mark met); 6% for the splittings at K between the layers of WSe₂ (2 values; 36% in changes between like cases, with 1 of 1 the right way; mark met); 7% for bilayers' shear modes (10 values, mostly too low; 29% in changes between like cases, with 4 of 4 the right way; mark met); 6% for their breathing modes (7 values, mostly too low; 48% in changes between like cases, with 5 of 5 the right way; mark met); 51% for a shear wall's width in WS₂ (Weston et al., arXiv:1911.12664, who don't define it; 1 value, too high; mark missed); 0.3% for hexagonal layers' lattice constants, against their bulk crystals' (11 values, mostly too high; 2.2% in changes between like cases, with 53 of 53 the right way; mark met); 1.6% for the distances between layers' middles, against their bulk crystals' (13 values, mostly too high; 3.4% in changes between like cases, with 67 of 67 the right way; mark met). The marks are our own, and were set beforehand.", "Barriers and binding energies weren't checked against measurements. In an early sample of these bilayers, the bridge's energy differs from the RPA's by 6% (40 cases, and 30% at worst) in r²SCAN+rVV10, and by 77% (40 cases, mostly above, and 124% at worst) in HSE06-D3(BJ). Neither the RPA nor HSE06-D3(BJ) has its own spacings, on which that energy depends steeply.", "The LDA has no long-range dispersion. Its binding energies in an early sample of bilayers differ from r²SCAN+rVV10's by 34% (144 cases, mostly below, and 50% at worst).", "In an early sample, Quantum ESPRESSO differs from VASP by 7% (47 cases, mostly below, and at worst −9.9 against +1.9 mV) in the step, and 11% (56 cases, mostly below, and 18% at worst) in the bridge's energy. Each such percentage is the sum of the differences' sizes over the sum of the values'. A later case can differ by more than the sample's worst.", "A Janus layer's own step differs between the codes through Quantum ESPRESSO's potentials, which were made for PBE. In one MoSSe layer its step is 11% under VASP's with PseudoDojo's and 5% over with SG15's, while harder potentials move VASP's by under 2%.", "Band edges and gaps weren't checked against measurements. These methods' gaps, HSE06's included, are usually under a free layer's quasiparticle gap."], "doubts": ["Some of these results are doubtful; see the notes after them."], "layers_from_the_bottom": [{"layer": "ZrSe₂", "structure": "octahedral (T)", "r²SCAN+rVV10": {"own_lattice_constant_A": 3.791, "strain_percent": 0.0, "size_of_its_own_step_V": 0.0}}], "symmetry": "The two hollow stackings are each other's mirror images, with the same energy and opposite dipoles. So only the first is listed, and the bridge and the eclipsed stacking have no vertical dipole.", "lattice_constant_A": {"r²SCAN+rVV10": 3.791, "rev-vdW-DF2": 3.768, "optB86b-vdW": 3.763, "LDA": 3.709}, "binding_energy_in_the_lower_hollow_meV_per_A2": {"r²SCAN+rVV10": 16.51, "LDA": 12.41}, "stackings": {"first hollow": {"sites": "AbC AcB", "spacing_A": {"r²SCAN+rVV10": 3.164, "rev-vdW-DF2": 3.066, "optB86b-vdW": 3.072, "LDA": 2.926}, "potential's_step_mV": {"r²SCAN+rVV10": 64.2, "rev-vdW-DF2": 89.3, "optB86b-vdW": 88.5, "LDA": 120.9, "HSE06-D3(BJ)": 55.4}, "upward_force_left_on_the_upper_layer_eV_per_A_per_cell": {"HSE06-D3(BJ)": -0.133}, "electrons_moved_up_1e12_per_cm2": {"r²SCAN+rVV10": [-1.49]}, "rise_of_the_mean_potential_at_the_atoms_between_the_layers_mV": {"r²SCAN+rVV10": 54.2, "rev-vdW-DF2": 76.2, "rev-vdW-DF2 with spin–orbit coupling": 75.7, "optB86b-vdW": 75.6, "LDA": 100.9, "HSE06": 46.3}, "shear_mode_of_rigid_layers_per_cm": {"r²SCAN+rVV10": 13.3, "optB86b-vdW": 13.5, "LDA": 13.4}, "breathing_mode_of_rigid_layers_per_cm": {"r²SCAN+rVV10": 30.8, "rev-vdW-DF2": 32.3, "optB86b-vdW": 32.0, "LDA": 34.8}, "gap_eV": {"r²SCAN+rVV10": 0.763, "LDA": 0.125, "HSE06": 1.126}, "valence_and_conduction_edges_against_the_vacuum_above_eV": {"r²SCAN+rVV10": [-5.927, -5.164], "LDA": [-5.546, -5.42], "HSE06": [-6.124, -4.998]}, "their_places": {"r²SCAN+rVV10": ["Γ, with 78% and 22% on the layers from the bottom", "M, with 1% and 99% on the layers from the bottom"], "rev-vdW-DF2 with spin–orbit coupling": ["Γ, with 80% and 20% on the layers from the bottom", "M, with 1% and 99% on the layers from the bottom"], "HSE06": ["Γ, with 74% and 26% on the layers from the bottom", "M, with 2% and 98% on the layers from the bottom"]}}, "bridge": {"sites": "midway between the hollows", "energy_over_the_first_hollow_meV_per_cell": {"r²SCAN+rVV10": 13.07, "LDA": 11.97, "HSE06-D3(BJ)": 21.49}, "spacing_A": {"r²SCAN+rVV10": 3.248, "LDA": 3.006}, "upward_force_left_on_the_upper_layer_eV_per_A_per_cell": {"HSE06-D3(BJ)": -0.127}}, "eclipsed": {"sites": "AbC CbA", "energy_over_the_first_hollow_meV_per_cell": {"r²SCAN+rVV10": 68.98, "LDA": 58.61, "HSE06-D3(BJ)": 115.26}, "spacing_A": {"r²SCAN+rVV10": 3.686, "rev-vdW-DF2": 3.564, "optB86b-vdW": 3.566, "LDA": 3.422}, "upward_force_left_on_the_upper_layer_eV_per_A_per_cell": {"HSE06-D3(BJ)": -0.111}}}, "sliding_between_the_hollows": {"change_in_the_step_from_the_first_to_the_second_mV": {"r²SCAN+rVV10": -128.4, "rev-vdW-DF2": -178.7, "optB86b-vdW": -176.9, "LDA": -241.9, "HSE06-D3(BJ)": -110.8}, "half_the_change_in_polarisation_pC_per_m": {"r²SCAN+rVV10": 0.569, "rev-vdW-DF2": 0.791, "optB86b-vdW": 0.783, "LDA": 1.071, "HSE06-D3(BJ)": 0.49}, "methods_agree_on_that_change's_sign": "yes", "barrier_from_the_lower_hollow_meV_per_cell": {"r²SCAN+rVV10": 13.07, "LDA": 11.97}, "barrier_from_the_lower_hollow_meV_per_A2": {"r²SCAN+rVV10": 1.05, "LDA": 1.005}, "largest_shear_stress_out_of_the_lower_hollow_MPa": {"r²SCAN+rVV10": 241.0, "LDA": 238.0}}, "lone_wall_between_opposite_domains": {"model": "These are worked out from each method's sliding curve and the layer's stiffness, by the continuum Frenkel–Kontorova model of two flat sheets that share the strain, and not from a cell with a wall in it. A shear wall runs along the slip, and a tensile one across it. The width is the slip over its steepest gradient.", "layer's_C11_and_C12_N_per_m": {"r²SCAN+rVV10": [72.7, 13.8], "rev-vdW-DF2": [67.3, 12.7], "optB86b-vdW": [67.9, 13.0], "LDA": [70.2, 13.5]}, "shear_wall's_energy_eV_per_nm": {"r²SCAN+rVV10": 0.64, "optB86b-vdW": 0.617, "LDA": 0.605}, "shear_wall's_width_nm": {"r²SCAN+rVV10": 4.58, "optB86b-vdW": 4.36, "LDA": 4.5}, "tensile_wall's_energy_eV_per_nm": {"r²SCAN+rVV10": 1.005, "optB86b-vdW": 0.971, "LDA": 0.952}, "tensile_wall's_width_nm": {"r²SCAN+rVV10": 7.2, "optB86b-vdW": 6.86, "LDA": 7.07}}, "r²SCAN+rVV10_along_the_long_diagonal": {"shift_from_the_eclipsed_stacking_A": [0.0, 1.094, 2.189, 2.736, 3.283], "energy_meV_per_cell": [68.98, 41.48, 0.0, 7.38, 13.07], "spacing_A": [3.686, 3.459, 3.164, 3.209, 3.248], "potential's_step_mV": [0.0, 14.6, 64.2, 44.0, 0.0]}, "r²SCAN+rVV10_structure_in_the_first_hollow": {"cell_A": [[3.2835, -1.8957, 0.0], [3.2835, 1.8957, 0.0], [0.0, 0.0, 24.0]], "fractional_positions": {"Se": "0.0000 0.0000 0.3033; 0.6667 0.6667 0.4341; 0.0000 0.0000 0.5659; 0.3333 0.3333 0.6967", "Zr": "0.3333 0.3333 0.3687; 0.6667 0.6667 0.6313"}}, "notes_on_the_results": {"doubts": ["In LDA the gap in the first hollow is under 0.15 eV, or closed (bands that overlap can show as a negative gap, or as a small positive one). So small a gap is rough, since the k-mesh and the smearing can move it by a few hundredths of an eV or more."]}, "run_times": ["r²SCAN+rVV10 relaxation in VASP, 7 runs (3 to 6 atoms): 65 to 349 s each on 8 vCPUs (AMD EPYC).", "r²SCAN+rVV10 relaxation in VASP, 4 runs (6 atoms): 243 to 460 s each on 16 vCPUs (AMD EPYC).", "r²SCAN+rVV10 single point and bands in VASP (6 atoms): 137 s on 16 vCPUs (AMD EPYC).", "r²SCAN+rVV10 single points in VASP (6 atoms): 296 s on 8 vCPUs (Intel Xeon).", "rev-vdW-DF2 relaxation in VASP, 9 runs (3 to 6 atoms): 32 to 376 s each on 8 vCPUs (AMD EPYC, Intel Xeon).", "rev-vdW-DF2 single point and bands in VASP (6 atoms): 94 s on 8 vCPUs (AMD EPYC).", "rev-vdW-DF2 single point and bands with spin–orbit coupling in VASP (6 atoms): 184 s on 16 vCPUs (AMD EPYC).", "rev-vdW-DF2 single points in VASP (6 atoms): 269 s on 8 vCPUs (AMD EPYC).", "optB86b-vdW relaxation in VASP, 9 runs (3 to 6 atoms): 21 to 506 s each on 8 vCPUs (AMD EPYC, Intel Xeon).", "optB86b-vdW single point and bands in VASP (6 atoms): 135 s on 8 vCPUs (AMD EPYC).", "optB86b-vdW single points in VASP (6 atoms): 254 s on 8 vCPUs (AMD EPYC).", "LDA relaxation in VASP, 9 runs (3 to 6 atoms): 14 to 630 s each on 8 vCPUs (AMD EPYC, Intel Xeon).", "LDA single point and bands in VASP (6 atoms): 79 s on 8 vCPUs (AMD EPYC).", "LDA single points in VASP (6 atoms): 178 s on 8 vCPUs (AMD EPYC).", "HSE06-D3(BJ) single point in VASP, 3 runs (6 atoms): 689 to 1,089 s each on 32 vCPUs (AMD EPYC).", "r²SCAN+rVV10 single points with spin in VASP (6 atoms): 721 s on 8 vCPUs (AMD EPYC).", "r²SCAN+rVV10 single points of the layers, together and alone, in VASP (6 atoms): 302 s on 8 vCPUs (AMD EPYC)."]}